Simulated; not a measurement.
{"formula": "Ru4CuGa5", "space_group": "P4/mmm", "property": "relaxed structure and formation energy", "method": {"name": "r²SCAN", "program": "dft", "known_error": "On alloys and other crystals with few anions or none in our tests, it missed measured formation enthalpies by 0.05 eV per atom and volumes by 1.5% on average. Its competing phases and elements may have used any of our builds. Put on one zero, their energies agreed within 0.13 meV per atom in nine of ten, but about one magnetic run in fifty ended in another state."}, "notes": ["A learned potential took the relaxation's first steps, and DFT finished it. No distortion of lower symmetry was looked for, except any that an order of spins or orbitals brings, so the crystal may be unstable against one.", "The hull is built from a list of measured and predicted phases of these elements, in the same method. Most of those were relaxed by a learned potential and then loosely by DFT, which in a few left the potential's cell as it was.", "In our tests the cohesive energies of 22 transition metals missed by 0.4 eV per atom on average, and a compound carries its elements' errors in proportion.", "The states at the Fermi level are averaged over about 0.1 eV.", "A label such as Ru1 counts that element's sites, in the structure's order.", "The formation energy is relative to hcp Ru, fcc Cu and α-Ga.", "Our list of phases has no other structure of this formula, so none was compared."], "caution": "Some of these results are doubtful; see the notes after them.", "structure": {"cell": {"a": 3.041, "c": 14.535}, "sites": [["Ru", "2g", 0, 0, 0.1923], ["Ru", "2g", 0, 0, 0.3983], ["Cu", "1a", 0, 0, 0], ["Ga", "1d", 0.5, 0.5, 0.5], ["Ga", "2h", 0.5, 0.5, 0.1004], ["Ga", "2h", 0.5, 0.5, 0.2975]], "relaxed_in": "r²SCAN", "before_relaxation": {"source": "a calculated one from the Alexandria database", "space_group": "P4/mmm", "cell": {"a": 3.08, "c": 14.687}, "sites": [["Ru", "2g", 0, 0, 0.1922], ["Ru", "2g", 0, 0, 0.3985], ["Cu", "1a", 0, 0, 0], ["Ga", "1d", 0.5, 0.5, 0.5], ["Ga", "2h", 0.5, 0.5, 0.101], ["Ga", "2h", 0.5, 0.5, 0.2974]]}}, "values": {"formation_energy_eV_per_atom": -0.288, "energy_above_hull_meV_per_atom": 49, "cohesive_energy_eV_per_atom": 4.62, "band_gap_eV": 0.0, "states_at_fermi_level_per_eV_per_atom": 0.59, "unenhanced_sommerfeld_coefficient_mJ_per_K2_per_mol_of_atoms": 1.4, "density_g_per_cm3": 10.09, "volume_Å3_per_atom": 13.44, "magnetic_order": "ferromagnetic", "kind_of_order_is_decided_in_this_method": false, "net_moment_μB_per_formula_unit": 0.33, "dimensions_of_bonding": 3, "is_polar": false, "nearest_neighbours_Å": {"Ru–Ga": 2.53, "Cu–Ga": 2.6}, "neighbours": {"Ru1": "8 Ga (4 at 2.53 and 4 at 2.64 Å), 1 Cu at 2.80 Å and 5 Ru (1 at 2.99 and 4 at 3.04 Å)", "Ru2": "8 Ga (4 at 2.60 and 4 at 2.61 Å) and 6 Ru (1 at 2.96, 1 at 2.99 and 4 at 3.04 Å)", "Cu": "8 Ga at 2.60 Å, 2 Ru at 2.80 Å and 4 Cu at 3.04 Å", "Ga1": "8 Ru at 2.61 Å and 6 Ga (2 at 2.94 and 4 at 3.04 Å)", "Ga2": "4 Ru at 2.53 Å, 4 Cu at 2.60 Å and 2 Ga at 2.86 and 2.92 Å", "Ga3": "8 Ru (4 at 2.60 and 4 at 2.64 Å) and 6 Ga (1 at 2.86, 1 at 2.94 and 4 at 3.04 Å)"}, "lowest_mixture_of_other_formulas": [{"formula": "Ru5CuGa6", "space_group": "Immm", "share_of_atoms": 0.9, "formation_energy_eV_per_atom": -0.337, "structure_is_from": "Alexandria"}, {"formula": "RuGa2", "space_group": "Fddd", "share_of_atoms": 0.075, "formation_energy_eV_per_atom": -0.439, "structure_is_from": "the Materials Project"}, {"formula": "Cu", "share_of_atoms": 0.025}], "energy_above_that_mixture_meV_per_atom": 49}, "notes_on_the_results": {"notes": ["The magnetic order is undecided, since the lowest states are too close to rank with confidence. DFT often gives a metal weak moments that the real one lacks, so this one's may not be real."]}, "run_times": {"relaxation_and_ground_state": ["The learned potential PET-MAD, first guess at the structure, which DFT may not use (10 atoms): 11 s on 4 vCPUs (Intel Xeon).", "r²SCAN single point, 12 runs: from 12 s (10 atoms, 256 k-points, light settings) to 42 s (10 atoms, 676 k-points, spin-polarised) on 4 vCPUs, summing to 5.4 min.", "r²SCAN single point (20 atoms, 128 k-points, spin-polarised, light settings): 45 s on 16 vCPUs (AMD EPYC).", "r²SCAN relaxation (10 atoms, 288 k-points, 5 steps): 12 s on 4 vCPUs (Intel Xeon).", "r²SCAN relaxation, 2 runs (10 atoms, 676 k-points, 4 steps): 11 s and 22 s (spin-polarised) on 16 vCPUs (AMD EPYC).", "r²SCAN single point with band energies (10 atoms, 676 k-points, bands at 169 k-points, spin-polarised): 28 s on 16 vCPUs (AMD EPYC).", "Together these used 51 vCPU-minutes."]}}